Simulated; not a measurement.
{"formula": "Rb2TiP2", "space_group": "Ibam", "property": "relaxed structure and formation energy", "method": {"name": "r²SCAN+rVV10", "program": "dft"}, "notes": ["A learned potential took the relaxation's first steps, and DFT finished it. No distortion of lower symmetry was looked for, except any that an order of spins or orbitals brings, so the crystal may be unstable against one.", "The hull is built from a list of measured and predicted phases of these elements, in the same method. Most of those were relaxed by a learned potential and then loosely by DFT, which in a few left the potential's cell as it was.", "In our tests the cohesive energies of 22 transition metals missed by 0.4 eV per atom on average, and a compound carries its elements' errors in proportion.", "Our list of phases has no other structure of this formula, so none was compared."], "caution": "Some of these results are doubtful; see the notes after them.", "values": {"formation_energy_eV_per_atom": -0.809, "energy_above_hull_meV_per_atom": 0, "cohesive_energy_eV_per_atom": 3.54, "band_gap_eV": 0.64, "gap_is_direct": true, "least_direct_gap_eV": 0.64, "density_g_per_cm3": 2.98, "volume_Å3_per_atom": 31.26, "magnetic_order": "none", "dimensions_of_bonding": 3, "is_polar": false, "nearest_neighbours_Å": {"Ti–P": 2.39, "Rb–P": 3.41}, "neighbours": {"Rb": "6 P at 3.41 to 3.92 Å, 2 Ti at 3.67 Å and 2 Rb at 3.82 Å", "Ti": "4 P at 2.39 Å and 2 Ti at 3.19 Å [TiP₄ tetrahedron, angles 96 to 117°]", "P": "2 Ti at 2.39 Å (84° apart) and 6 Rb at 3.41 to 3.92 Å"}, "lowest_mixture_of_other_formulas": [{"formula": "Rb8TiP4", "space_group": "Fd-3m", "share_of_atoms": 0.459, "formation_energy_eV_per_atom": -0.514, "structure_is_by_analogy": true}, {"formula": "TiP", "space_group": "P6_3/mmc", "share_of_atoms": 0.329, "formation_energy_eV_per_atom": -1.333, "structure_is_from": "the Materials Project"}, {"formula": "Rb5P4", "space_group": "C2/m", "share_of_atoms": 0.212, "formation_energy_eV_per_atom": -0.521, "structure_is_by_analogy": true}], "energy_above_that_mixture_meV_per_atom": -24}, "structure": {"cell": {"a": 7.28, "b": 13.443, "c": 6.388}, "sites": [["Rb", "8j", 0.1444, 0.3473, 0], ["Ti", "4a", 0, 0, 0.25], ["P", "8j", 0.1722, 0.0937, 0]], "relaxed_in": "r²SCAN+rVV10", "before_relaxation": {"source": "a calculated one from the Alexandria database", "space_group": "Ibam", "cell": {"a": 7.414, "b": 13.579, "c": 6.452}, "sites": [["Rb", "8j", 0.1485, 0.3478, 0], ["Ti", "4a", 0, 0, 0.25], ["P", "8j", 0.1701, 0.0926, 0]]}}, "notes_on_the_results": {"notes": ["With a gap as narrow as this crystal's, r²SCAN+rVV10 can put the wrong valley lowest, as it does in Ge.", "Through its 4 P, Ti shares edges with 2 Ti. That count leaves out Rb.", "The formation energy is relative to bcc Rb, ω-Ti (lower in r²SCAN+rVV10 than its usual form) and black P (measured enthalpies usually start from red P or else from white P, which lies higher).", "The relaxed crystal is itself among the listed phases, one from Alexandria.", "No moments survive from a start with parallel spins.", "The band gap is direct, at the zone-boundary point k = (0, 1, 0). Here k is in the reciprocal axes of the conventional cell.", "At its size, the gap in r²SCAN+rVV10 is typically 20 to 40% too narrow, by our tests, and can be under half the real one."], "on_the_method": {"known_error": "On compounds with a large volume per atom in our tests, it missed measured formation enthalpies by 0.06 eV per atom and volumes by 1.7% on average. Its competing phases and elements may have used any of our builds. Put on one zero, their energies agreed within 0.13 meV per atom in nine of ten, but about one magnetic run in fifty ended in another state."}}, "run_times": {"relaxation_and_ground_state": ["The learned potential PET-MAD, first guess at the structure, which DFT may not use (10 atoms): 11 s on 4 vCPUs (AMD EPYC).", "r²SCAN+rVV10 single point, 3 runs (10 atoms): from 9 s (135 k-points) to 13 s (32 k-points, spin-polarised) on 4 vCPUs, summing to 34 s.", "r²SCAN+rVV10 relaxation (10 atoms, 72 k-points, 5 steps): 14 s on 16 vCPUs (Intel Xeon).", "r²SCAN+rVV10 single point with band energies (10 atoms, 75 k-points, bands at 98 k-points): 7 s on 16 vCPUs (AMD EPYC).", "r²SCAN+rVV10 single point with band energies (10 atoms, 75 k-points, bands at 14 k-points): 11 s on 4 vCPUs (AMD EPYC).", "Together these used 9.3 vCPU-minutes."]}}